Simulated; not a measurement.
{"formula": "Ca2Fe2O5", "space_group": "Pnma", "property": "the elastic constants, and the bulk, shear and Young's moduli", "method": {"name": "small strains, starting from the crystal as relaxed in PBE", "program": "our DFT code", "run_in": "PBE", "as_run": ["Our DFT code strained the relaxed crystal, in PBE."], "in_general": "The cell is strained slightly along each independent direction, its atoms are relaxed, and the elastic constants are read from the stresses, in the ground state's own method and magnetic order. The moduli are Hill's means for a dense polycrystal at 0 K. They say how a perfect crystal gives at first, and nothing of when it yields or breaks. Our DFT code, VASP or ABINIT gives the forces and stresses, and our own scripts fit the constants to them. Outside our DFT code they also relax the atoms, and they correct VASP's stress for its cutoff."}, "notes": ["Our DFT code strained the relaxed crystal, in PBE."], "structure": {"cell": {"a": 5.481, "b": 14.816, "c": 5.579}, "sites": [["Ca", "8d", 0.0338, 0.1099, 0.4822], ["Fe", "4a", 0, 0, 0], ["Fe", "4c", 0.0528, 0.25, 0.9388], ["O", "4c", 0.3932, 0.25, 0.8669], ["O", "8d", 0.0285, 0.6408, 0.9229], ["O", "8d", 0.2217, 0.5187, 0.2773]], "relaxed_in": "PBE", "starting_structure": "a measured one from the Crystallography Open Database"}, "values": {"bulk_modulus_in_GPa": 120, "shear_modulus_in_GPa": 49, "Young's_modulus_in_GPa": 130}, "notes_on_the_results": {"notes": ["Elastic constants in GPa (atoms relaxed under strains of about 1%, x along a and y in the plane of a and b): C₁₁ = 183, C₁₂ = 87.9, C₁₃ = 83.7, C₂₂ = 178, C₂₃ = 93.3, C₃₃ = 190, C₄₄ = 59.2, C₅₅ = 38.1, C₆₆ = 56.3.", "A polycrystal, by Hill's mean: bulk modulus 120 GPa, shear modulus 49.1 GPa, Young's modulus 130 GPa, Poisson's ratio 0.32."]}, "run_times": {"this_calculation": ["Our DFT code, PBE relaxation in a fixed cell for the elastic constants, 5 runs (36 atoms, 400 k-points, spin-polarised): from 8.7 min (3 steps) to 1.9 h (6 steps) on 16 vCPUs, summing to 4.1 h.", "Our DFT code, PBE relaxation in a fixed cell for the elastic constants, 2 runs (36 atoms, 400 k-points, spin-polarised, 6 steps): 6.8 to 7.0 min each on 32 vCPUs (AMD EPYC).", "Together these used 73 vCPU-hours."]}}